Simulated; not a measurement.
{"formula": "Sr2Sc2Bi2P", "space_group": "I4/mmm", "property": "relaxed structure and formation energy", "method": {"name": "r²SCAN+rVV10", "program": "our DFT code"}, "notes": ["A learned potential took the relaxation's first steps, and DFT finished it. No distortion of lower symmetry was looked for, except any that an order of spins or orbitals brings, so the crystal may be unstable against one.", "The values with spin–orbit coupling rest on a further run, with no atom moved. All the others leave it out. In our tests on six compounds, our DFT code and VASP differed by 0.01 eV per atom on average in the coupling's effect on the formation energy.", "The hull is built from a list of measured and predicted phases of these elements, in the same method. Most of those were relaxed by a learned potential and then loosely by DFT, which in a few left the potential's cell as it was.", "In our tests the cohesive energies of 22 transition metals missed by 0.4 eV per atom on average, and a compound carries its elements' errors in proportion.", "Without spin–orbit coupling, which lowers free atoms of Tl, Pb, Bi and Po, the cohesive energy is too high.", "The states at the Fermi level are averaged over about 0.1 eV.", "Our list of phases has no other structure of this formula, so none was compared."], "values": {"formation_energy_eV_per_atom": -1.178, "energy_above_hull_meV_per_atom": 33, "cohesive_energy_eV_per_atom": 4.17, "band_gap_eV": 0.0, "states_at_fermi_level_per_eV_per_atom": 0.7, "unenhanced_sommerfeld_coefficient_mJ_per_K2_per_mol_of_atoms": 1.65, "density_g_per_cm3": 5.67, "volume_Å3_per_atom": 29.87, "magnetic_order": "none", "formation_energy_with_spin_orbit_eV_per_atom": -1.158, "band_gap_with_spin_orbit_eV": 0.0, "states_at_fermi_level_with_spin_orbit_per_eV_per_atom": 0.7, "dimensions_of_bonding": 3, "is_polar": false, "nearest_neighbours_Å": {"Sc–P": 2.48, "Sr–P": 2.94, "Sc–Bi": 3.27}, "neighbours": {"Sr": "1 P at 2.94 Å and 5 Bi (1 at 3.45 and 4 at 3.59 Å)", "Sc": "2 P at 2.48 Å (180° apart), 4 Bi at 3.27 Å and 4 Sc at 3.50 Å", "Bi": "4 Sc at 3.27 Å and 5 Sr (1 at 3.45 and 4 at 3.59 Å)", "P": "4 Sc at 2.48 Å and 2 Sr at 2.94 Å [PSc₄Sr₂ octahedron]"}, "shortest_distances_of_other_pairs_Å": {"Sr–Sc": 3.84}, "lowest_mixture_of_other_formulas": [{"formula": "Sr3Bi2", "space_group": "R-3", "share_of_atoms": 0.412, "formation_energy_eV_per_atom": -1.116, "structure_is_by_analogy": true}, {"formula": "Sc6BiP4", "space_group": "Cmcm", "share_of_atoms": 0.393, "formation_energy_eV_per_atom": -1.454, "structure_is_by_analogy": true}, {"formula": "Sr2Sc3Bi4", "space_group": "P2_1/c", "share_of_atoms": 0.173, "formation_energy_eV_per_atom": -0.942, "structure_is_by_analogy": true}, {"formula": "Sc5Bi3", "space_group": "Pnma", "share_of_atoms": 0.022, "formation_energy_eV_per_atom": -0.734, "structure_is_from": "the Materials Project"}], "energy_above_that_mixture_meV_per_atom": 33}, "structure": {"cell": {"a": 4.951, "c": 17.056}, "sites": [["Sr", "4e", 0, 0, 0.1723], ["Sc", "4c", 0, 0.5, 0], ["Bi", "4e", 0, 0, 0.3743], ["P", "2a", 0, 0, 0]], "relaxed_in": "r²SCAN+rVV10", "before_relaxation": {"source": "a calculated one from the Alexandria database", "space_group": "I4/mmm", "cell": {"a": 4.991, "c": 17.205}, "sites": [["Sr", "4e", 0, 0, 0.1716], ["Sc", "4c", 0, 0.5, 0], ["Bi", "4e", 0, 0, 0.3748], ["P", "2a", 0, 0, 0]]}}, "notes_on_the_results": {"notes": ["The formation energy is relative to fcc Sr (ferromagnetic in r²SCAN+rVV10, unlike the real metal; the moments lower that metal by about 8 meV per Sr atom), hcp Sc (ferromagnetic in r²SCAN+rVV10, unlike the real metal; the moments lower that metal by about 40 meV per Sc atom), rhombohedral Bi and black P (measured enthalpies usually start from red P or else from white P, which lies higher).", "The relaxed crystal is itself among the listed phases, one from Alexandria.", "No lower state came from starting with parallel or opposed spins."], "on_the_method": {"known_error": "On compounds with a large volume per atom in our tests, it missed measured formation enthalpies by 0.06 eV per atom and volumes by 1.7% on average. Its competing phases and elements may have used any of our builds. Put on one zero, their energies agreed within 0.13 meV per atom in nine of ten, but about one magnetic run in fifty ended in another state."}}, "run_times": {"relaxation_and_ground_state": ["The learned potential PET-MAD, first guess at the structure, which DFT may not use (7 atoms): 12 s on 4 vCPUs (AMD EPYC).", "Our DFT code, r²SCAN+rVV10 single point, 9 runs: from 7 s (7 atoms, 144 k-points, light settings) to 18 s (14 atoms, 72 k-points, spin-polarised, light settings) on 4 vCPUs (AMD EPYC), summing to 1.9 min.", "Our DFT code, r²SCAN+rVV10 single point (14 atoms, 72 k-points, spin-polarised, light settings): 11 s on 16 vCPUs (AMD EPYC).", "Our DFT code, r²SCAN+rVV10 relaxation (7 atoms, 243 k-points, 5 steps): 9 s on 16 vCPUs (AMD EPYC).", "Our DFT code, r²SCAN+rVV10 single point with band energies (7 atoms, 243 k-points, bands at 127 k-points): 6 s on 16 vCPUs (AMD EPYC).", "Our DFT code, r²SCAN+rVV10 single point with density of states (7 atoms, 147 k-points, 1,176-point k-mesh for the density of states): 8 s on 16 vCPUs (AMD EPYC).", "Our DFT code, r²SCAN+rVV10+SOC single point with density of states (7 atoms, 147 k-points, 1,176-point k-mesh for the density of states): 23 s on 16 vCPUs (AMD EPYC).", "Together these used 24 vCPU-minutes."]}}